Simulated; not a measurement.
{"formula": "CaNi2SiP", "space_group": "I4mm", "property": "plasma frequency and Fermi velocity", "method": {"name": "r²SCAN", "program": "The DFT code and BoltzTraP2 26.3.1", "known_error": "In our tests on 28 metals, its plasma frequencies missed the measured ones by 13% in the median and were mostly too high, most of all in the magnets Fe and FeSn, at 1.7 and 2.6 times the measured."}, "notes": ["BoltzTraP2 interpolated the bands from 264 irreducible k-points. The sums over the Fermi surface are at 300 K, without spin–orbit coupling. The plasma frequency is Drude's, unscreened. All electrons are taken to have one mean free path λ, which isn't calculated. Correlations that make electrons heavier are left out."], "values": {"plasma_frequency_eV": 4.43, "rms_fermi_velocity_1e5_m_per_s": 4.3, "resistivity_times_mean_free_path_1e-16_ohm_m2": 11.8, "lowest_plasma_frequency_eV": 4.18, "highest_plasma_frequency_eV": 4.87, "resistivity_times_mean_free_path_along_best_axis_1e-16_ohm_m2": 10.4, "resistivity_times_mean_free_path_along_worst_axis_1e-16_ohm_m2": 12.5}, "structure": {"cell": {"a": 3.922, "c": 9.458}, "sites": [["Ca", "2a", 0, 0, 0], ["Ni", "4b", 0, 0.5, 0.2458], ["Si", "2a", 0, 0, 0.3708], ["P", "2a", 0, 0, 0.6242]], "relaxed_in": "r²SCAN", "starting_structure": "a calculated one from the Open Quantum Materials Database"}, "ground_state": {"method": "r²SCAN", "program": "dft", "energy_above_hull_meV_per_atom": 25, "magnetic_order": "none"}, "notes_on_the_results": {"notes": ["The plasma frequency is 4.18 eV in the ab plane and 4.87 along c, with a root mean square of 4.43. On their own k-mesh, these sums have 0.59 states per eV and atom at the Fermi level.", "The resistivity times λ is 12.5 × 10⁻¹⁶ Ω m² in the ab plane and 10.4 along c, with a harmonic mean of 11.8."]}, "run_times": {"this_property": ["r²SCAN single point with band energies, 3 runs (5 atoms, 600 k-points): from 14 s (bands at 100 k-points) to 22 s (bands at 320 k-points) on 4 vCPUs (AMD EPYC), summing to 53 s.", "BoltzTraP2, band interpolation and Boltzmann transport, 2 runs (5 atoms, 4 bands): 8 s (100 irreducible k-points) and 9 s (264 irreducible k-points) on 4 vCPUs (AMD EPYC).", "Together these used 4.7 vCPU-minutes."]}}